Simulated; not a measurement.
{"film": "amorphous Ga–Zn oxide (Ga:Zn = 2:1)", "defect": "an oxygen vacancy", "method": "Plane-wave PAW DFT in VASP 6.6.1, with the potentials In_d, Ga_d_GW, Zn, O and H, at 450 eV, in a periodic amorphous cell of about 72 metal atoms, made self-consistent at the one k-point (¼, ¼, ¼). Each run begins with a rough one in PBEsol, which in a charged cell gives a BRMIX warning, as it starts from neutral atoms. Every run is a single point at a structure that r²SCAN relaxed in our DFT code, in a cell that a learned potential had quenched. A defect's structure is a minimum from a search about one site. It needn't be the lowest there, nor its charge the stable one. The cell has one defect for about 100 O, and a uniform background cancels any charge. Its O are matched to the perfect film's by the least movement, which also names any vacant site, and a distance from the defect is from the nearest of that site and its H. r²SCAN and LAK are meta-GGAs, and HSE06 is a screened hybrid. A quadrupole coupling, as NMR sees it, is C_Q = eQV_zz/h, where V_zz is the largest principal value in size of the electric field gradient at the nucleus, with the atoms at rest and no spin. η is that tensor's asymmetry, from 0 to 1, and near 1 the sign of C_Q means little. Q is 2.85783 for ²H, −25.58 for ¹⁷O, 772 for ¹¹⁵In, 107 for ⁷¹Ga and 122 for ⁶⁷Zn, in mb (Pyykkö, Mol. Phys. 116, 1328, 2018), the last good to 8%. The cores are frozen, so their polarisation is left out. The atoms described are any H, any hydroxyl's O, the nearest metal to any H on metal and, where electrons are trapped, the nearby metal or pair of metals whose spheres gain most s electrons in r²SCAN. Beside an H, those must also match the metals that hold the electrons in our DFT code. If that leaves no O or no metal, the most changed one is added, which is that within 4 Å whose 1s level the defect moves most, up or down. In, Ga and Zn count as bonded to O within 2.65, 2.35 and 2.5 Å, and to H within 2.45, 2.2 and 2.25, and H to O within 1.3.", "film's_making": "The film is modelled by 8 cubic, periodic and stoichiometric cells of 168 atoms, with no surface and no hydrogen of their own. A learned potential cooled each from a melt, at 10 K/ps from 1,900 to 700 K, at no pressure. r²SCAN relaxed the cells to zero pressure, though a cube keeps a shear stress of about 1 GPa, and aged them: it put a vacancy (neutral, and +2) or a proton at each O, or a hydride beside each metal atom, relaxed, undid that and relaxed again, and kept any form that was over 0.04 eV lower with no O–O or metal–metal bond. A wider search can still find lower ones. A sputtered or ALD film isn't made so, and its structure may differ.", "known_errors": "Against PySCF's r²SCAN with all electrons in 11 small molecules, the gradients at In, Ga and Zn were on average 10 to 12% too small with the usual potentials, and 2 to 4% with semicore ones, which free the next s and p shells. With either they were about 4% too small at O, and 3% too large at H. In four cells of amorphous InGaZnO₄, semicore potentials raised In's by 10%, Ga's by 9% and Zn's by 4%. No value here is corrected for that. In five defects' cells with the usual potentials, a cutoff of 600 eV or four k-points moved an element's in r²SCAN by under 1% on average. No larger cell was tried, and no second code has repeated a film.", "lab_check": "Against seven measured couplings of Zn, Ga and O in crystalline oxides and hydroxides, r²SCAN's median miss was 20%, which misses our bar of 15%, LAK's 20% and HSE06's 18%. r²SCAN's were 20 to 26% too small at three Ga, 43% at the one Zn, and up to 17% too large at three O. With semicore potentials, which we tried afterwards, its median miss was 18%. We found none at In or H, or in a film.", "series": "Quadrupole couplings: oxygen vacancies in amorphous Ga–Zn oxide (Ga:Zn = 2:1)", "cell": {"name": "cell 6, site 79", "atoms_with_no_defect": "Ga48 Zn24 O96", "side_Å": 12.84, "film's_density_g/cm³": 5.08}, "charge": "0", "metals_about_the_vacant_site_in_the_perfect_film": "Ga3", "atoms_within_4_Å_of_the_defect_or_described_below,_by_their_numbers_in_this_cell,_xyz_in_Å": "the vacant site: 0.00 0.00 0.00; Ga 24: 0.37 1.10 -0.70; Ga 40: 1.54 -0.98 -0.50; O 101: -0.04 2.32 0.67; O 128: 0.50 -0.75 2.39; Ga 35: -1.29 -0.53 2.30; O 79: -0.54 1.70 -2.24; O 136: -2.82 0.63 -0.47; O 157: 2.09 1.77 -1.06; O 121: 2.86 -0.78 0.81; O 135: -2.24 -1.69 1.27; O 120: -1.59 -2.07 -1.81; Zn 49: -2.88 -1.39 -0.56; O 90: 1.73 -2.77 -0.97; O 105: 2.58 -0.71 -2.22; Ga 20: 1.75 0.51 2.98; Ga 8: -2.37 1.65 -1.98; O 160: -1.65 1.19 2.86; Ga 38: -1.21 2.92 2.13; Ga 32: 2.76 1.07 -2.62; Zn 68: -1.65 -1.06 -3.45", "nuclei": [{"nucleus": "¹⁷O of atom 157", "is": "the most changed O within 4 Å", "neighbours_(and_how_many_O_each_metal_has)": "Ga at 1.84 Å (4 O), Ga at 1.88 Å (3 O), Zn at 1.94 Å (4 O)", "from_the_defect_Å": 2.94, "in_the_perfect_film": "Ga at 1.81 Å (4 O), Ga at 1.86 Å (4 O), Zn at 1.99 Å (4 O)", "moved_from_there_Å": 0.15, "in_the_perfect_film_in_r²SCAN": {"C_Q_MHz": 4.33, "η": 0.98}, "C_Q_MHz": {"r²SCAN": 4.73, "LAK": 4.4, "HSE06": 4.92}, "η": {"r²SCAN": 0.33, "LAK": 0.33, "HSE06": 0.33}}, {"nucleus": "⁷¹Ga of atom 40", "is": "a metal with a share of the trapped electrons", "neighbours": "O at 1.86, 1.88 and 2.03 Å; nearest metal Ga at 2.39 Å", "from_the_defect_Å": 1.89, "in_the_perfect_film": "O at 1.83, 1.85, 1.90 and 1.93 Å; nearest metal Ga at 2.77 Å", "moved_from_there_Å": 0.13, "s_electrons_gained_in_r²SCAN": 0.12, "in_the_perfect_film_in_r²SCAN": {"C_Q_MHz": 19.5, "η": 0.56}, "C_Q_MHz": {"r²SCAN": -31.1, "LAK": -32.2, "HSE06": -32.5}, "η": {"r²SCAN": 0.98, "LAK": 0.95, "HSE06": 0.95}}, {"nucleus": "⁷¹Ga of atom 24", "is": "a metal with a share of the trapped electrons", "neighbours": "O at 1.88, 1.88 and 1.89 Å; nearest metal Ga at 2.39 Å", "from_the_defect_Å": 1.35, "in_the_perfect_film": "O at 1.81, 1.81, 1.86 and 1.87 Å; nearest metal Ga at 3.05 Å", "moved_from_there_Å": 0.71, "s_electrons_gained_in_r²SCAN": 0.09, "in_the_perfect_film_in_r²SCAN": {"C_Q_MHz": -14.9, "η": 0.4}, "C_Q_MHz": {"r²SCAN": -19.3, "LAK": -20.5, "HSE06": -20.5}, "η": {"r²SCAN": 0.42, "LAK": 0.4, "HSE06": 0.41}}], "other_atoms_within_4_Å": {"columns": "the atom (and its neighbours), its distance from the defect in Å, C_Q in MHz in the perfect film in r²SCAN, the same here in r²SCAN, LAK and HSE06, and η here in r²SCAN", "rows": ["O 101 (Ga3) 2.42 5.86 5.03 4.65 5.26 0.19", "O 128 (Ga2Zn) 2.56 5.51 4.62 4.43 4.72 0.92", "Ga 35 (4 O) 2.69 -21.5 42.9 43.2 44.3 0.35", "O 79 (Ga3, was Ga2Zn) 2.86 4.34 5.20 4.88 5.44 0.14", "O 136 (Ga2Zn) 2.93 4.98 4.73 4.37 4.94 0.16", "O 121 (Ga2Zn) 3.08 3.60 5.08 4.81 5.23 0.41", "O 135 (Ga2Zn) 3.09 5.30 5.05 4.72 5.23 0.73", "O 120 (GaZn2) 3.18 5.09 4.96 4.66 5.09 0.67", "Zn 49 (4 O) 3.25 12.1 12.8 13.1 13.3 0.56", "O 90 (Ga2Zn) 3.41 5.27 5.08 4.67 5.32 0.62", "O 105 (Ga3) 3.48 5.56 5.17 4.80 5.37 0.90", "Ga 20 (4 O) 3.49 29.9 29.4 29.5 30.4 0.46", "Ga 8 (4 O) 3.50 -11.4 9.6 9.6 9.9 0.52", "O 160 (Ga3) 3.51 5.14 4.20 4.07 4.30 0.62", "Ga 38 (5 O, was 4 O) 3.81 6.7 8.6 8.5 8.7 0.71", "Ga 32 (4 O) 3.96 18.6 14.3 14.2 14.6 0.48", "Zn 68 (4 O) 3.96 -15.9 -16.9 -16.9 -17.3 0.91"]}, "run_times": ["r²SCAN ground state, with core levels and field gradients, in VASP, 2 runs (167 to 168 atoms): 411 to 610 s each on 16 vCPUs (Intel Xeon).", "LAK ground state, with core levels and field gradients, in VASP (167 atoms): 759 s on 16 vCPUs (Intel Xeon).", "HSE06 ground state, with core levels and field gradients, in VASP (167 atoms): 3,337 s on 16 vCPUs (AMD EPYC)."]}